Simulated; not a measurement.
{"formula": "Ca2Pd4GaAl3", "space_group": "P-4m2", "property": "optical response and colour of a metal", "method": {"name": "r²SCAN", "program": "dft", "known_error": "In our tests on 21 metals, its reflectance near 633 nm missed the measured one by 4 percentage points in the median, but by 19 to 28 in copper, TiN and AuAl₂, and in an earlier test by 38 in VN."}, "notes": ["The spectrum is that of independent particles, without local fields or spin–orbit coupling. The free electrons' damping isn't calculated, but taken as 0.1 eV. The transitions between bands are smeared by 0.1 eV, and their lifetimes, which would smooth peaks and dips, are left out.", "A reflectance is a flat surface's at normal incidence, and the colour is that of its mirror reflection in daylight. They and ε are means over polarisations. The film is free-standing and has that mean ε, and the sunlight is AM1.5G. The sphere is far smaller than the wavelength, and a value for a range is a mean over photon energy.", "The lowest plasmon is taken as the first energy at which ε₁ rises through zero with an ε₂ under 2, or under 5 if that zero is sharp. The strongest peak of energy loss can lie far higher. Over 8 eV ε₁ often grazes zero, so the plasmon can be many eV wide, and another zero could have counted. Its energy hasn't been tested against measurement."], "structure": {"cell": {"a": 4.385, "c": 9.826}, "sites": [["Ca", "2g", 0, 0.5, 0.2464], ["Pd", "1a", 0, 0, 0], ["Pd", "1b", 0.5, 0.5, 0], ["Pd", "2g", 0, 0.5, 0.6295], ["Ga", "1c", 0.5, 0.5, 0.5], ["Al", "1d", 0, 0, 0.5], ["Al", "2g", 0, 0.5, 0.8792]], "relaxed_in": "r²SCAN", "starting_structure": "a calculated one from the Alexandria database"}, "values": {"unscreened_plasma_energy_of_free_electrons_eV": 5.33, "least_unscreened_plasma_energy_over_polarisations_eV": 4.05, "polarisation_of_plasmon_and_onset": "across c", "lowest_plasmon_eV": 11.42, "interband_onset_eV": null, "reflectance_percent": {"450 nm": 67, "550 nm": 71, "633 nm": 72, "650 nm": 74}, "permittivity_at_633_nm": {"ε1": -12, "ε2": 9.8}, "interband_ε2": {"0.5 eV": 100, "0.75 eV": 70, "1 eV": 42, "1.25 eV": 20, "1.5 eV": 16, "2 eV": 9.4, "3 eV": 3.6, "5 eV": 4.9}, "plasmonic_quality_−ε1/ε2_at_633_nm": 1.3, "colour_CIELAB": {"L*": 87, "a*": -2, "b*": 4, "C*": 4}, "sunlight_absorbed_by_an_opaque_piece_percent": 25, "daylight_through_a_10_nm_film_percent": 37, "width_of_hyperbolic_range_eV": 0.0, "absorption_of_a_small_sphere_in_water_um2_per_um3": {"400 to 700 nm": 35, "700 to 1350 nm": 3.1}, "mean_interband_ε2_from_800_to_2500_nm": 46}, "ground_state": {"method": "r²SCAN", "program": "dft", "energy_above_hull_meV_per_atom": 50, "magnetic_order": "none"}, "notes_on_the_results": {"notes": ["The free electrons' plasma energy is 5.33 eV (5.9 across c and 4.0 along c). The plasmon is given for light polarised across c, where the crystal conducts best. That polarisation's ε₁ first rises through zero at 4.60 eV, but with an ε₂ of 4.6 that is too damped to count as a plasmon. With such a loss a zero counts only if its width is under a fifth of its energy, and this one's width is more than that energy. The lowest zero that is sharp, or has little loss, is the plasmon at 11.42 eV.", "Up to 8 eV, the mean ε₂ of the transitions between bands has a local peak of 5.1 at 3.5 eV. For light polarised across c, the ε₂ of the transitions between bands is already over 1 at 0.3 eV, the lowest energy that is looked at, so no onset is given. A clear window, in which it stays under 1 just above the plasmon, is looked for only where the plasmon lies under 5 eV.", "At 633 nm, depending on the polarisation, it reflects 69% across c and 79% along c, a contrast of 10 points.", "Between 0.5 and 5 eV, a small sphere of it in water absorbs with its most prominent peak at 3.00 eV, where its cross-section for each volume is 87 μm² per μm³ and ε is −3.5 + 3.2i for the polarisation that absorbs most. The sphere's plasmon needs ε₁ near −3.5 and a small ε₂.", "From 4.80 eV to 5.24 eV, ε₁ is negative for one polarisation and positive for another, and that is the widest of several such stretches. But to count as hyperbolic it has to be larger in size than ε₂ in both, and no such range is 0.05 eV wide. Within that stretch it comes nearest at 4.87 eV, where ε is 0.14 + 4.7i across c and −0.17 + 5.5i along c."]}, "run_times": {"this_property": ["r²SCAN single point with independent-particle optics (10 atoms, 294 k-points, 147-point k-mesh for the optics, 147 bands, k·p interpolation between the k-points): 80 s on 4 vCPUs (AMD EPYC)."]}}